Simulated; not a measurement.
{"formula": "Cu2MnAl", "space_group": "Fm-3m", "property": "relaxed structure and ground state", "method": {"name": "vdW-DF-cx", "program": "VASP 6.6.1", "in_general": "The crystal is relaxed with density functional theory in VASP, a plane-wave PAW code, using vdW-DF-cx, a nonlocal van der Waals functional, with spin. DFT starts from a learned potential's guess (PET-MAD or PET-OMat) where that lies near the starting structure, and from the starting structure too where the guess goes far. A few collinear magnetic orders are tried wherever a moment survives, and the relaxation keeps the starting symmetry unless such an order lowers it. All this is at 0 K, for perfectly ordered crystals, without zero-point energy, spin–orbit coupling or a Hubbard U. VASP gives the energies, forces and stresses, and our own optimiser moves the atoms and the cell, with the stress corrected for the finite cutoff.", "caveats": ["This functional's exchange is a GGA's, which makes a magnetic insulator's gap far too narrow, or closes it. In our test rev-vdW-DF2 gave NiCl₂ 1.0 eV, where HSE06 gave 4.2."]}, "notes": ["This functional's exchange is a GGA's, which makes a magnetic insulator's gap far too narrow, or closes it. In our test rev-vdW-DF2 gave NiCl₂ 1.0 eV, where HSE06 gave 4.2."], "values": {"volume_Å3_per_atom": 12.63, "density_g_per_cm3": 6.87, "formation_energy_eV_per_atom": -0.11, "band_gap_eV": 0.0, "magnetic_order": "ferromagnetic", "net_spin_moment_μB_per_formula_unit": 3.46, "largest_atomic_spin_moment_μB": 3.3}, "structure": {"cell": {"a": 5.869}, "sites": [["Cu", "8c", 0.25, 0.25, 0.25], ["Mn", "4a", 0, 0, 0], ["Al", "4b", 0.5, 0.5, 0.5]], "relaxed_in": "vdW-DF-cx", "starting_structure": "a measured one from the Crystallography Open Database", "before_relaxation": {"space_group": "Fm-3m", "cell": {"a": 5.95}, "sites": [["Cu", "8c", 0.25, 0.25, 0.25], ["Mn", "4a", 0, 0, 0], ["Al", "4b", 0.5, 0.5, 0.5]]}}, "measured": ["Measured at an unlisted temperature: a = 5.950 Å (Wyckoff, The Structure of Crystals, second edition, 1931; COD 5910083). Cells that old were often given in kX units, and so may be 0.2% too short. The relaxed volume is 4.0% smaller."], "notes_on_the_results": {"notes": ["Relaxed Cu₂MnAl: space group Fm-3m, 4 atoms in the primitive cell, 12.63 Å³ per atom, 6.87 g/cm³", "Neighbours: Cu has 4 Mn at 2.54 Å, 4 Al at 2.54 Å and 6 Cu at 2.93 Å. Mn has 8 Cu at 2.54 Å and 6 Al at 2.93 Å. Al has 8 Cu at 2.54 Å and 6 Mn at 2.93 Å.", "Formation energy: −0.110 eV per atom, from fcc Cu (space group Fm-3m), antiferromagnetic fcc Mn (space group Fm-3m, not its usual form) and fcc Al (space group Fm-3m).", "Magnetism: ferromagnetic, with a net moment of 3.46 μB per formula unit (μ₀M = 0.799 T). The moments within atomic spheres, whose radii are about 0.4 of each atom's shortest bond and so grow with it, are Cu 0.05, Mn 3.30, Al −0.05 μB.", "This is the lowest state found from five collinear starts. On the structure relaxed from parallel spins, rougher runs with fewer k-points give the states these energies in meV per Mn, by the share of Mn–Mn pairs that are opposed: parallel, 0; 1/3 at 4.15 Å and 1/3 at 5.87 Å, +62; 2/3 at 4.15 Å and none at 5.87 Å, +139; half at 4.15 Å and all at 5.87 Å, +203. With each relaxed and with the full k-points, the best other state of short period lies 115 meV per Mn higher. An order that turns over less often, as with two layers up and two down, or unevenly, as with one spin in four, lies closer to parallel spins, at +60 meV per Mn with the full k-points, but isn't counted as the best other state. The list leaves out further states, from +225 up.", "Band gap (vdW-DF-cx): none, so it is a metal. The density of states at the Fermi level, averaged over about 0.1 eV, is 0.33 per eV per atom. Its spin polarisation is 0%."]}, "run_times": {"this_calculation": ["VASP, vdW-DF-cx single point, 5 runs (spin-polarised): from 21 s (4 atoms, 5×5×5 k-mesh, light settings) to 2.1 min (8 atoms, 567 k-points) on 16 vCPUs, summing to 5.8 min.", "VASP, vdW-DF-cx single point, 3 runs (16 atoms, spin-polarised): from 90 s (128 k-points, light settings) to 3.8 min (256 k-points) on 32 vCPUs (AMD EPYC), summing to 7.2 min.", "The learned potential PET-OMat, finite-difference Hessian to precondition DFT's relaxation, 6 runs: from 9 s to 14 s (both of those: 4 atoms) on 4 vCPUs (Intel Xeon), summing to 65 s.", "VASP, vdW-DF-cx relaxation, 4 runs (spin-polarised): from 78 s (4 atoms, 7×7×7 k-mesh, 2 steps) to 4.9 min (8 atoms, 567 k-points, 3 steps) on 16 vCPUs, summing to 13 min.", "VASP, vdW-DF-cx relaxation, 2 runs (16 atoms, spin-polarised): 6.3 min (100 k-points, 4 steps) and 9.6 min (256 k-points, 5 steps) on 32 vCPUs (AMD EPYC).", "VASP, vdW-DF-cx single point with band energies (4 atoms, 13×13×13 k-mesh, bands at 96 k-points, spin-polarised): 72 s on 16 vCPUs (Intel Xeon).", "Together these used 18 vCPU-hours."]}}